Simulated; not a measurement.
{"formula": "NaZnAlF6", "space_group": "P-31c", "property": "relaxed structure and formation energy", "method": {"name": "r²SCAN", "program": "dft", "known_error": "On oxides and halides in our tests, it missed measured formation enthalpies by 0.07 eV per atom and volumes by 1% on average. Its competing phases and elements may have used any of our builds. Put on one zero, their energies agreed within 0.13 meV per atom in nine of ten, but about one magnetic run in fifty ended in another state."}, "notes": ["A learned potential took the relaxation's first steps, and DFT finished it. No distortion of lower symmetry was looked for, except any that an order of spins or orbitals brings, so the crystal may be unstable against one.", "The hull is built from a list of measured and predicted phases of these elements, in the same method. Most of those were relaxed by a learned potential and then loosely by DFT, which in a few left the potential's cell as it was.", "The formation energy is relative to bcc Na, hcp Zn, fcc Al and F₂ molecules.", "Our list of phases has no other structure of this formula, so none was compared.", "The gap of a halide in r²SCAN is typically 25 to 35% too narrow, by our tests."], "structure": {"cell": {"a": 5.107, "c": 9.558}, "sites": [["Na", "2b", 0, 0, 0], ["Zn", "2c", "1/3", "2/3", 0.25], ["Al", "2d", "2/3", "1/3", 0.25], ["F", "12i", 0.0319, 0.3811, 0.6434]], "relaxed_in": "r²SCAN", "before_relaxation": {"source": "a calculated one from the Alexandria database", "space_group": "P-31c", "cell": {"a": 5.2, "c": 9.769}, "sites": [["Na", "2b", 0, 0, 0], ["Zn", "2c", "1/3", "2/3", 0.25], ["Al", "2d", "2/3", "1/3", 0.25], ["F", "12i", 0.0333, 0.3834, 0.6443]]}}, "values": {"formation_energy_eV_per_atom": -3.268, "energy_above_hull_meV_per_atom": 5, "cohesive_energy_eV_per_atom": 4.54, "band_gap_eV": 6.47, "gap_is_direct": true, "least_direct_gap_eV": 6.47, "density_g_per_cm3": 3.53, "volume_Å3_per_atom": 12.0, "magnetic_order": "none", "dimensions_of_bonding": 3, "is_polar": false, "nearest_neighbours_Å": {"Al–F": 1.81, "Zn–F": 2.03, "Na–F": 2.32}, "neighbours": {"Na": "6 F at 2.32 Å [NaF₆ octahedron]", "Zn": "6 F at 2.03 Å [ZnF₆ octahedron, angles 75 to 97°]", "Al": "6 F at 1.81 Å [AlF₆ octahedron, angles 85 to 92°]", "F": "1 Al at 1.81 Å, 1 Zn at 2.03 Å (Al–F–Zn 100°) and 1 Na at 2.32 Å"}, "shortest_distances_of_other_pairs_Å": {"Zn–Al": 2.95, "Na–Zn": 3.8, "Na–Al": 3.8}, "lowest_mixture_of_other_formulas": [{"formula": "Na5Al3F14", "space_group": "P4/mnc", "share_of_atoms": 0.489, "formation_energy_eV_per_atom": -3.521, "structure_is_from": "the Materials Project"}, {"formula": "ZnF2", "space_group": "P4_2/mnm", "share_of_atoms": 0.333, "formation_energy_eV_per_atom": -2.591, "structure_is_from": "the Materials Project"}, {"formula": "AlF3", "space_group": "R-3c", "share_of_atoms": 0.178, "formation_energy_eV_per_atom": -3.87, "structure_is_from": "the Materials Project"}], "energy_above_that_mixture_meV_per_atom": 5}, "notes_on_the_results": {"notes": ["Through its 6 F, Na shares corners with 6 Zn and 6 Al. Through its 6 F, Zn shares edges with 3 Al, and corners with 6 Na. Through its 6 F, Al shares edges with 3 Zn, and corners with 6 Na.", "No moments survive from a start with parallel spins.", "The band gap is direct, at Γ."]}, "run_times": {"relaxation_and_ground_state": ["The learned potential PET-MAD, first guess at the structure, which DFT may not use (18 atoms): 14 s on 4 vCPUs (AMD EPYC).", "r²SCAN single point, 2 runs (18 atoms): 6 s (48 k-points, spin-polarised) and 9 s (256 k-points) on 4 vCPUs (AMD EPYC).", "r²SCAN relaxation (18 atoms, 48 k-points, 5 steps): 7 s on 4 vCPUs (AMD EPYC).", "r²SCAN single point with band energies, 2 runs (18 atoms, 48 k-points): 4 s (bands at 3 k-points) and 8 s (bands at 51 k-points) on 4 vCPUs (AMD EPYC).", "Together these used 3.2 vCPU-minutes."]}}